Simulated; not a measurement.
{"formula": "CsBSe3", "space_group": "Cc", "property": "refractive index and optical absorption", "method": {"name": "r²SCAN+rVV10 by independent particles, moved to HSE06's gap, without excitons, local fields, phonons or spin–orbit coupling", "program": "dft", "known_error": "In our tests on 54 crystals with direct gaps over 1.2 eV, it missed the refractive index measured below the gap by 3% on average, while Abbe numbers were about a quarter too high, and absorption near the edge was often only half the measured."}, "notes": ["The onsets share the error of HSE06's gap. In our tests on 150 semiconductors to which it gave 1 to 4 eV, HSE06 missed the measured gap by 0.3 eV on average, and was up to about 1 eV too narrow in ionic ones.", "Coordinates of k are in the reciprocal axes of the conventional cell.", "The remaining notes are on the crystal's structure and ground state.", "The gap in r²SCAN+rVV10 is typically 20 to 30% too narrow, by our tests."], "structure": {"cell": {"a": 7.68, "b": 12.791, "c": 6.173, "beta": 110}, "sites": [["Cs", "4a", 0, 0.1703, 0], ["B", "4a", 0.0524, 0.4807, 0.616], ["Se", "4a", 0.2083, 0.444, 0.9482], ["Se", "4a", 0.3165, 0.0693, 0.5933], ["Se", "4a", 0.4606, 0.1569, 0.9491]], "relaxed_in": "r²SCAN+rVV10", "starting_structure": "a calculated one from the Alexandria database"}, "values": {"refractive_index_at_long_wavelengths": 2.21, "electronic_permittivity": 4.89, "refractive_index_at_589_nm": 2.34, "refractive_index_at_589_nm_by_polarisation": {"at 3° from a": 2.14, "along b": 2.21, "nearly perpendicular to the ab plane": 2.64}, "birefringence_at_long_wavelengths": 0.37, "birefringence_at_589_nm": 0.503, "abbe_number": 9.7, "onset_of_direct_absorption_at_1_per_μm_eV": 2.8, "onset_above_band_gap_eV": 0.16, "onset_of_direct_absorption_at_10_per_μm_eV": 3.09, "direct_absorption_at_589_nm_per_μm": 0, "efficiency_of_an_ideal_solar_cell_0.5_μm_thick_by_direct_absorption_percent": 6.6}, "ground_state": {"method": "r²SCAN+rVV10", "program": "dft", "energy_above_hull_meV_per_atom": 6, "magnetic_order": "none"}, "notes_on_the_results": {"notes": ["Every transition is moved up by 0.68 eV, which makes the least direct gap 2.77 eV, as in HSE06. The band gap in HSE06 is 2.64 eV, and without phonons nothing is absorbed between the two.", "The transition across r²SCAN+rVV10's least direct gap, at a point near k = (0.06, 0, 0.28), is weak: its Kane energy 2|p|²/m is 0.33 eV, as a mean over polarisations. The first transition at that point whose mean Kane energy is 1 eV or more lies 2.22 eV higher.", "Some polarisation reaches 1 per μm at 2.77 eV, and at 2.97 eV all of them do, a spread of 0.19 eV. The first polarisation lies at 15° from c and the last perpendicular to the bc plane, 73° apart.", "Up to 10 eV, the mean ε₂, smoothed by 0.1 eV, has peaks of 3.0 at 3.2 eV, 1.7 at 3.9 eV and 8.2 at 7.4 eV.", "Sunlight (AM1.5G) offers 4.7 mA/cm² above the band gap of 2.64 eV, of which a film 500 nm thick on a mirror, with no reflection at its front, absorbs 3.1 by direct transitions. With only the radiative loss of a perfect absorber with that gap, a film's efficiency would be 6.6%.", "The remaining notes are on the crystal's structure and ground state.", "The crystal lies 6 meV per atom above another structure of this formula, a measured one (COD 1511083) in space group P2_1/c."]}, "run_times": {"this_property": ["HSE06 single point with band energies (10 atoms, 30 k-points, bands at 9 k-points): 42 s on 16 vCPUs (Intel Xeon).", "r²SCAN+rVV10 single point with independent-particle optics (10 atoms, 60 k-points, 30-point k-mesh for the optics, 111 bands, k·p interpolation between the k-points): 73 s on 4 vCPUs (Intel Xeon).", "r²SCAN+rVV10 single point with independent-particle optics (10 atoms, 60 k-points, 1 k-point for the optics, 19 empty bands): 70 s on 4 vCPUs (Intel Xeon).", "Together these used 21 vCPU-minutes."]}}